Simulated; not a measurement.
{"material": "amorphous Hf₆₅Ta₃₅ oxide", "family": "optical oxide films and glasses", "design": {"base": "Hf", "second": "Ta", "second_percent": 35, "third": null, "third_percent": 0, "fourth": null, "fourth_percent": 0}, "nominal_atomic_percent": {"Hf": 20.47, "O": 68.5, "Ta": 11.02}, "method": "One cell of this glass, which learned potentials quenched from the melt and DFT then relaxed. One cell's values scatter about the glass's. Springs kept the hot anions from pairing. So fast a quench leaves more disorder than a real glass has, and the composition may really crystallise or unmix. VASP then calculated the cells in r²SCAN+rVV10 at one k-point, without spin. A cell counts as relaxed if no force is over 0.15 eV/Å. A learned potential proposes how the ions follow a strain or a field, and directions in which it slides are pinned. That can leave one cell's modulus a fifth too high. The moduli are Voigt's averages, an upper bound. Neighbours are counted within 1.32 times the cation's usual distance to its three nearest anions, and their means are over the cations. The mean bond length averages each kind of bond's median. The formation energy is from the elements' crystals and molecules, whose runs had their own cutoff and k-meshes, with no correction. The electrons' responses are plain r²SCAN's. The spectrum is of independent electrons on a finer mesh, with the empty bands raised by HSE06's shift. Tauc's line is fitted where α is 30,000 to 200,000 per cm, and no gap is given where it ends well below the cells' lowest transitions. The index is at 633 nm, from ε∞ in a finite field, with that spectrum's dispersion.", "check_against_measurements": {"summary": "Against measurements on dense films and bulk glasses of oxides and oxynitrides, this method's mean error, and its root-mean-square error in a change, were: density 1% low and 5% (45 cases); Young's modulus 18% low and 21% (29 cases); index 1% high and 3% (34 cases); dielectric constant κ 3% low and 37% (76 cases); Tauc gap 13% low and 23% (31 cases, and 1 with no value). Over amorphous materials of all sorts, they were 1% high and 2% for 50 bond lengths, and 1% high and 13% for 53 coordination numbers. No formation energy or thermal conductivity was compared.", "properties": {"density": {"bar": "met", "least_change_taken_as_resolved": "12%"}, "Young's modulus": {"bar": "missed, with an error in a change of 21% (23% among films), against a bar of 11% and 64% for predicting no change", "least_change_taken_as_resolved": "26%"}, "refractive index": {"bar": "missed, with an error in a change of 4.1% among films, against a bar of 3.5% and 19% for predicting no change", "least_change_taken_as_resolved": "7%"}, "dielectric constant κ": {"bar": "missed, with an error in a change of 37% (45% among films), against a bar of 15% and 90% for predicting no change", "least_change_taken_as_resolved": "57%"}, "Tauc gap": {"bar": "missed, with an error in a change of 23%, against a bar of 9% and 39% for predicting no change", "least_change_taken_as_resolved": "26%"}, "mean bond length": {"bar": "missed, with an error in a change of 2.7% among films, against a bar of 2% and 22% for predicting no change", "least_change_taken_as_resolved": "4%"}, "mean coordination number": {"bar": "missed, with an error in a change of 13% (15% among films), against a bar of 10% and 69% for predicting no change", "least_change_taken_as_resolved": "17%"}}}, "atoms_in_the_cell": {"Hf": 21, "O": 67, "Ta": 10}, "density_g_per_cm3": 8.879, "youngs_modulus_gpa": 143.637, "mean_coordination": 6.258, "mean_bond_length_angstrom": 2.072, "formation_energy_ev_per_atom": -3.479, "static_dielectric_constant": 17.593, "refractive_index": 2.106, "tauc_gap_ev": 4.889, "bulk_modulus_gpa": 115.855, "shear_modulus_gpa": 55.528, "electronic_dielectric_constant": 4.289, "hse06_gap_between_levels_at_gamma_ev": 4.925, "failures": [], "structure_from_the_learned_potential": {"cubic_cell_side_angstrom": 10.771, "positions_angstrom": {"Hf": [[5.439, 7.447, 5.014], [0.291, 3.97, 0.567], [5.909, 0.239, 5.16], [9.525, 10.219, 6.7], [5.443, 4.441, 7.039], [10.328, 9.261, 9.753], [1.356, 0.591, 4.953], [3.523, 3.235, 0.65], [8.997, 1.672, 9.112], [3.139, 5.763, 2.924], [7.959, 7.282, 7.253], [3.307, 3.054, 5.421], [2.228, 6.407, 10.451], [5.108, 8.977, 7.919], [5.613, 2.742, 3.288], [5.5, 6.735, 10.367], [3.624, 1.063, 8.079], [9.462, 7.57, 3.926], [2.34, 8.648, 6.21], [7.639, 4.429, 9.522], [9.122, 6.533, 0.231]], "O": [[3.989, 5.526, 0.609], [7.0, 5.657, 0.505], [2.065, 4.294, 10.339], [6.909, 2.206, 4.937], [9.469, 3.633, 8.6], [0.297, 6.156, 0.216], [10.484, 3.143, 2.366], [3.162, 7.578, 4.106], [8.997, 8.484, 0.109], [6.775, 0.666, 3.166], [9.161, 4.47, 0.196], [7.891, 10.711, 5.429], [1.403, 8.446, 9.93], [0.482, 8.377, 3.302], [5.669, 5.133, 9.068], [8.835, 5.558, 6.51], [5.299, 2.128, 1.296], [4.365, 1.512, 4.443], [7.336, 7.011, 4.123], [0.166, 10.375, 0.565], [2.255, 0.559, 9.614], [9.082, 1.678, 7.031], [1.385, 4.847, 2.257], [1.865, 2.243, 1.17], [5.584, 9.304, 3.93], [5.015, 4.045, 5.005], [0.339, 4.095, 6.465], [4.515, 2.611, 7.123], [1.533, 2.512, 4.353], [6.581, 10.514, 0.771], [5.129, 6.217, 3.314], [1.608, 6.148, 8.514], [7.256, 3.697, 7.528], [10.177, 0.14, 8.653], [7.354, 2.586, 10.32], [9.302, 1.002, 2.496], [3.038, 9.756, 1.269], [4.416, 2.177, 9.748], [6.398, 7.824, 8.911], [2.347, 1.464, 6.548], [7.268, 0.535, 9.052], [3.903, 3.799, 2.618], [7.002, 4.18, 2.871], [10.322, 2.077, 10.707], [10.298, 5.716, 4.169], [2.434, 7.306, 1.704], [0.741, 9.911, 6.416], [9.179, 8.714, 8.115], [1.15, 7.107, 6.037], [8.445, 6.252, 9.051], [9.421, 3.108, 4.739], [8.768, 6.5, 2.213], [2.729, 9.863, 4.64], [6.178, 7.833, 1.461], [4.731, 10.392, 9.575], [6.49, 8.713, 6.405], [4.115, 7.728, 6.605], [3.845, 7.814, 9.843], [8.45, 9.132, 2.878], [1.311, 0.098, 2.909], [6.239, 6.177, 6.408], [10.154, 0.516, 4.914], [3.304, 4.746, 6.926], [9.145, 8.303, 5.731], [2.201, 4.899, 4.659], [3.027, 9.583, 7.929], [5.05, 0.052, 6.962]], "Ta": [[6.025, 1.142, 10.393], [0.421, 4.13, 3.852], [6.773, 9.499, 2.337], [8.56, 1.369, 4.208], [9.109, 3.717, 6.671], [2.878, 9.699, 10.166], [6.901, 5.979, 2.516], [0.242, 1.116, 1.581], [1.583, 5.478, 6.817], [2.194, 8.894, 2.881]]}}, "structure_relaxed_by_dft": {"cubic_cell_side_angstrom": 10.743, "positions_angstrom": {"Hf": [[5.427, 7.417, 5.012], [0.301, 3.958, 0.543], [5.877, 0.252, 5.159], [9.496, 10.191, 6.674], [5.417, 4.43, 7.054], [10.308, 9.234, 9.721], [1.36, 0.593, 4.935], [3.528, 3.238, 0.645], [8.969, 1.669, 9.069], [3.133, 5.756, 2.91], [7.934, 7.265, 7.251], [3.303, 3.058, 5.4], [2.219, 6.397, 10.416], [5.087, 8.939, 7.914], [5.598, 2.744, 3.279], [5.483, 6.727, 10.369], [3.596, 1.066, 8.046], [9.446, 7.552, 3.928], [2.324, 8.627, 6.199], [7.617, 4.413, 9.509], [9.101, 6.521, 0.239]], "O": [[3.982, 5.51, 0.633], [6.99, 5.637, 0.513], [2.076, 4.287, 10.292], [6.884, 2.194, 4.936], [9.438, 3.63, 8.569], [0.302, 6.139, 0.222], [10.448, 3.125, 2.334], [3.162, 7.563, 4.088], [8.972, 8.47, 0.115], [6.756, 0.673, 3.159], [9.141, 4.459, 0.188], [7.858, 10.675, 5.414], [1.403, 8.407, 9.9], [0.484, 8.367, 3.311], [5.643, 5.116, 9.067], [8.791, 5.547, 6.473], [5.29, 2.138, 1.287], [4.344, 1.508, 4.423], [7.322, 6.994, 4.133], [0.208, 10.334, 0.552], [2.237, 0.574, 9.588], [9.046, 1.673, 6.993], [1.393, 4.827, 2.243], [1.865, 2.249, 1.16], [5.574, 9.282, 3.934], [5.008, 4.047, 4.995], [0.321, 4.064, 6.444], [4.519, 2.588, 7.088], [1.527, 2.512, 4.326], [6.568, 10.485, 0.767], [5.124, 6.19, 3.314], [1.595, 6.133, 8.479], [7.226, 3.673, 7.512], [10.144, 0.14, 8.62], [7.343, 2.57, 10.3], [9.282, 0.983, 2.476], [3.077, 9.733, 1.28], [4.398, 2.185, 9.716], [6.391, 7.796, 8.909], [2.326, 1.479, 6.528], [7.236, 0.533, 9.003], [3.89, 3.782, 2.627], [7.01, 4.151, 2.866], [10.296, 2.062, 10.662], [10.273, 5.702, 4.157], [2.415, 7.288, 1.691], [0.744, 9.891, 6.393], [9.166, 8.682, 8.097], [1.125, 7.095, 6.002], [8.43, 6.228, 9.029], [9.392, 3.105, 4.703], [8.753, 6.495, 2.219], [2.745, 9.843, 4.642], [6.157, 7.807, 1.466], [4.713, 10.372, 9.559], [6.471, 8.678, 6.407], [4.097, 7.7, 6.594], [3.839, 7.798, 9.806], [8.438, 9.117, 2.882], [1.324, 0.101, 2.898], [6.217, 6.153, 6.41], [10.128, 0.513, 4.894], [3.284, 4.709, 6.92], [9.116, 8.295, 5.723], [2.19, 4.904, 4.657], [3.008, 9.563, 7.92], [5.016, 0.033, 6.945]], "Ta": [[6.002, 1.138, 10.36], [0.414, 4.107, 3.828], [6.755, 9.479, 2.344], [8.53, 1.352, 4.188], [9.065, 3.705, 6.638], [2.864, 9.682, 10.14], [6.894, 5.956, 2.522], [0.247, 1.121, 1.566], [1.563, 5.459, 6.774], [2.203, 8.885, 2.873]]}}, "run_times": ["melt and quench on the learned potential PET-MAD-S 1.6 (with VASP's single points, to correct its pressure), 4 runs (98 to 102 atoms): 7,473 to 9,599 s each on 4 vCPUs (AMD EPYC).", "r²SCAN+rVV10 relaxation in VASP, 6 runs (98 to 102 atoms): 290 to 548 s each on 16 vCPUs (AMD EPYC, Intel Xeon).", "r²SCAN response to a field in VASP, 4 runs (98 to 102 atoms): 936 to 1,709 s each on 16 vCPUs (AMD EPYC, Intel Xeon).", "r²SCAN+rVV10 force constants in VASP, 4 runs (98 to 102 atoms): 491 to 828 s each on 16 vCPUs (AMD EPYC, Intel Xeon).", "r²SCAN+rVV10 elastic constants in VASP, 6 runs (98 to 102 atoms): 798 to 1,495 s each on 16 vCPUs (AMD EPYC).", "HSE06 levels in VASP, 4 runs (98 to 102 atoms): 180 to 216 s each on 16 vCPUs (AMD EPYC, Intel Xeon).", "r²SCAN optical spectrum in VASP, 4 runs (98 to 102 atoms): 458 to 877 s each on 16 vCPUs (AMD EPYC, Intel Xeon).", "melt and quench on the learned potential PET-MAD-S 1.6, 2 runs (102 atoms): 5,418 to 5,987 s each on 4 vCPUs (Intel Xeon)."]}